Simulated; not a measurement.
{"formula": "Pb2ZrTiO6", "space_group": "P4mm", "property": "point defect", "of": {"defect": "Ti on Zr's site"}, "method": {"name": "r²SCAN supercell at one k-point, searched from several starting structures in PBEsol, relaxed in VASP, given its energies by single points in our DFT code, corrected for its size, and set against HSE06's band edges", "program": "VASP 6.6.1 for the supercells' structures, with our DFT code for their energies, our DFT code for the band edges and the permittivity, and pydefect 0.10.1 for the correction", "known_error": "This sort of defect wasn't checked systematically, but donors' levels deeper than 0.1 eV were 0.4 eV from measured ones on average, and anion vacancies' 0.6 eV; formation energies were 0.5 eV off for Schottky and Frenkel pairs, nearly all in halides, and a like calculation of neutral oxygen vacancies was 0.8 eV off. All those tests but the oxygen vacancies' had VASP's energies for the supercells, and not our DFT code's. The cells weren't relaxed again in our DFT code, which would usually change the energies only slightly."}, "notes": ["Charges from +4 to −2 were calculated, in a supercell of 80 atoms whose images lie 11.3 Å apart. There, at one mean-value k-point, away from Γ, VASP relaxed 21 defect structures with PBEsol, and then, with r²SCAN, the best at each charge that the defect held. A relaxation stops, often at its first step in the second functional, once it is predicted to gain under 4 meV more in the first or 8 meV in the second, and that gain is counted. One that runs out of steps may have up to 50 meV left. The size correction (after Kumagai and Oba) uses a static permittivity of 20 to 161 by axis.", "Where Ti has a partly filled d or f shell, its levels are less sure, since r²SCAN misplaces such a shell.", "The remaining notes are on the crystal's structure and ground state.", "The gap in r²SCAN is typically 20 to 30% too narrow, by our tests.", "With spin–orbit coupling a gap in r²SCAN is usually too narrow, so it needn't be nearer the real one than the gap without."], "caution": "Some of these results are doubtful; see the notes after them.", "structure": {"cell": {"a": 5.646, "c": 4.324}, "sites": [["Pb", "2c", 0.5, 0, 0], ["Zr", "1a", 0, 0, 0.4384], ["Ti", "1b", 0.5, 0.5, 0.4486], ["O", "1a", 0, 0, 0.8948], ["O", "1b", 0.5, 0.5, 0.8516], ["O", "4d", 0.2584, 0.2584, 0.3537]], "relaxed_in": "r²SCAN", "starting_structure": "a calculated one from the Materials Project"}, "values": {"host_band_gap_eV": 3.47, "stable_charges": null, "transition_levels": [{"charges": "+4/0", "above_valence_band_eV": null, "below_conduction_band_eV": null}, {"charges": "0/-1", "above_valence_band_eV": 3.09, "below_conduction_band_eV": 0.38}], "formation_energy_with_fermi_level_at_valence_band_top_eV": {"+4": null, "+2": null, "0": -0.03, "-1": 3.06, "-2": 6.59}, "formation_energy_with_fermi_level_in_mid_gap_eV": -0.03, "growth_for_these_energies": {"favours_the_defect": "most", "chemical_potentials_from_elements_at_0_K_eV": {"Ti": -8.03, "Zr": -9.03}, "in_equilibrium_with": ["the phases into which the crystal would decompose, in its place", "solid PbTiO₃ from the Materials Project"]}, "unpaired_electrons": {"+4": null, "0": 0, "-1": 1}}, "ground_state": {"method": "r²SCAN", "program": "our DFT code", "energy_above_hull_meV_per_atom": 21, "magnetic_order": "none"}, "notes_on_the_results": {"notes": ["Aligned by the mean electrostatic potential, HSE06's valence-band top lies 0.41 eV below r²SCAN's, and its conduction-band bottom 0.27 eV above r²SCAN's, whose gap is 2.79 eV with the supercell's settings. These values leave out spin–orbit coupling, which narrows the ground state's gap by 0.18 eV. Unless it is said below, a deep level stays put while those edges move, so its depth changes by that edge's shift.", "The formation energies and levels are from single points in our DFT code with r²SCAN, at the same k-point, on the structures that VASP relaxed: the perfect cell's and the defect's at charges of +4, +3, +2, 0, −1 and −2. The elements' energies are our DFT code's too, as the chemical potentials are. The structures, the spins, the orbitals that decide which states count and the relaxation that follows a capture are VASP's. So are r²SCAN's own gap and band edges above, and the energy by which the perfect crystal traps a carrier, which therefore compares only roughly with the energies here.", "The level (+4/0) is where those two charges cross, but the charge +1 may be stable between them, since its electron might trap itself in so polar a crystal, and no distortion that would trap it was calculated. The charge of 0 may not be stable at all, since the state at a charge of +1 may lie lower.", "At a charge of 0, it has 6 O at 1.78 to 2.41 Å, where Zr had 6 O at 1.97 to 2.35 Å. At a charge of −1, with one unpaired electron and 42% of the atoms' spin on one Ti, it has 6 O at 1.82 to 2.43 Å, where Zr had 6 O at 1.97 to 2.35 Å. At a charge of +4, it has 6 O at 1.83 to 2.11 Å, where Zr had 6 O at 1.97 to 2.35 Å, and lies 0.5 Å off the site, and one O atom has moved 1.5 Å off its site.", "At a charge of +2 it or the atoms near it can rearrange, but the best such structure that was found didn't come out stable: it has 6 O at 1.83 to 2.13 Å, where Zr had 6 O at 1.97 to 2.35 Å, and lies 0.5 Å off the site, and one O atom has moved 1.5 Å off its site.", "These energies put the crystal 21 meV per atom above its competing phases of other formulas, which is within the functional's error, so it is taken as level with them, which narrows the chemical potentials' range or fixes them.", "These further numbers aren't settled. With a calculated band mass of 1.1 free-electron masses, a hydrogen-like model would bind the electron at a charge of +1 by under 0.01 eV.", "O₂ is taken as no richer than at 1000 K and 1 bar, and all else is at 0 K. With the Fermi level near enough to the valence-band top, or less than 0.42 eV below the conduction-band bottom, its energy is below zero, so it would form until it had pushed the Fermi level back. When neutral it costs about nothing, so it mixes freely with the host.", "By this method, the last electron at a charge of −1 is bound hardly more deeply, if at all, than one that traps itself in the perfect crystal, which gains 0.32 eV with its self-interaction avoided. So it may belong or pass to the host, and that charge may not be stable. An electron that might trap itself beside it wasn't sought. This Ti has no valence electron left to give once the defect's charge is 0, so at +4 the further holes are on the host's atoms, some of which may have formed a new bond. Only the nearest neighbours are listed, so longer bonds may be left out. In such a compound of Pb and Ti, HSE06's gap may be too wide as well as too narrow, and the levels' depths err with it. The edges' error also passes into the formation energies of charged states, and of those with a shallow or localised carrier.", "With two or more holes, this defect may have a lower structure than the search found, since the atoms around it can then bond or move in more ways than were tried. So the values that this is likeliest to change aren't given, and the others are for the structures that were found."]}, "run_times": {"this_property": ["Our DFT code, r²SCAN single point, 8 runs: from 4 s (10 atoms, 72 k-points) to 54 s (80 atoms, 1 k-point, spin-polarised, charged cell) on 4 vCPUs, summing to 4.0 min.", "Our DFT code, HSE06 single point with band energies (10 atoms, 64 k-points, bands at 2 k-points): 24 s on 16 vCPUs (Intel Xeon 6975P-C).", "Our DFT code, r²SCAN single point with band energies (10 atoms, 175 k-points, bands at 4 k-points): 6 s on 4 vCPUs (AMD EPYC).", "Our DFT code, r²SCAN DFPT Γ-point phonons, permittivity and Born charges with their ground state (10 atoms, 72 k-points, further k-points of its own for the field's response): 61 s on 4 vCPUs (Intel Xeon 6975P-C).", "Our DFT code, r²SCAN DFPT Γ-point phonons with their ground state (10 atoms, 250 k-points): 62 s on 4 vCPUs (Intel Xeon 6975P-C).", "pydefect, finite-size charge corrections, 31 runs: 2 to 12 s each on 4 vCPUs, summing to 1.8 min.", "Its runs, timed or not, include those on the perfect crystal, and any on an element, but not those behind its hull of competing phases."]}}